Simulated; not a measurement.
{"formula": "FeS2", "space_group": "Pa-3", "property": "orbital make-up of the electronic states", "method": {"name": "r²SCAN, with Löwdin's projections of the states", "program": "our DFT code", "known_error": "In our tests on 61 crystals, our DFT code and VASP agreed within 0.05 eV on a centre and 1 point on a share nine times in ten, but another choice of orbitals often changes a share by 10 to 60% of itself, and typically moves a centre by 0.1 eV, or by 0.3 for an early metal's d and 0.7 for a metal's p."}, "notes": ["Our DFT code projects the states on free atoms' orbitals, made orthogonal by Löwdin's method, and our own script averages over energy, so counts and shares are approximate.", "A shell's centre is the mean energy of the middle 80% of its filled states, over all its element's atoms, and its marks are the means around their 10% and 90% points. Its count includes its share of the bonds, so a formally empty shell has one too.", "Energies are from the valence-band top, and states are counted down to −12 eV, or −17 for S 3p. A shell may have gaps between its marks, so its centre is a mean and needn't be a level. Weight in a distant band can pull a mark far out, and the centre too.", "The shares of the highest filled and the lowest empty state are means over any states that are degenerate with them. Those within 0.3 eV can differ, since a flatter band nearby can outweigh that state.", "The rest of the states lies in shells that aren't named, such as most elements' outer s, or in no orbital, as between the atoms. Most metals' empty p shells aren't projected on, so their neighbours' counts and shares take in part of that weight.", "The remaining notes are on the crystal's structure and ground state.", "A real form can lie above another if it is made at high pressure or temperature. DFT can also misrank two forms, as r²SCAN puts rutile above anatase, and hcp Co above bcc."], "structure": {"cell": {"a": 5.403}, "sites": [["Fe", "4a", 0, 0, 0], ["S", "8c", 0.385, 0.385, 0.385]], "relaxed_in": "r²SCAN", "starting_structure": "a measured one from the Crystallography Open Database"}, "values": {"filled_shells": {"Fe 3d": {"electrons_per_atom": 6.9, "centre_eV": -0.96, "lower_mark_eV": -4.0, "upper_mark_eV": -0.1}, "S 3p": {"electrons_per_atom": 4.3, "centre_eV": -4.48, "lower_mark_eV": -8.0, "upper_mark_eV": -1.7}}, "shares_within_0.3_eV_of_the_valence_band_top_percent": {"Fe 3d": 88, "S 3p": 8, "the rest": 4}, "shares_within_0.3_eV_of_the_conduction_band_bottom_percent": {"S 3p": 78, "Fe 3d": 10, "the rest": 12}, "shares_of_the_highest_filled_state_percent": {"Fe 3d": 88, "S 3p": 8, "the rest": 4}, "shares_of_the_lowest_empty_state_percent": {"S 3p": 87, "the rest": 13}}, "ground_state": {"method": "r²SCAN", "program": "our DFT code", "energy_above_hull_meV_per_atom": 11, "magnetic_order": "none"}, "notes_on_the_results": {"notes": ["The remaining notes are on the crystal's structure and ground state.", "The crystal lies 11 meV per atom above another structure of this formula, a measured one (COD 9013067) in space group Pnnm.", "At its size, the gap in r²SCAN is typically 20 to 40% too narrow, by our tests, and can be under half the real one."]}, "run_times": {"this_property": ["Our DFT code, r²SCAN single point with density of states (12 atoms, 6×6×6 k-mesh, 10×10×10 k-mesh for the density of states): 5 s on 16 vCPUs (AMD EPYC)."]}}